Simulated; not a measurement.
{"formula": "Hf2Te3", "space_group": "P-1", "property": "electric field gradients and quadrupole couplings", "method": {"name": "r²SCAN+rVV10", "program": "dft", "known_error": "In our tests on 74 crystals, 83 quadrupole couplings of various elements lay typically 10% from the measured ones, and within 25% four times in five, though small ones can be far off."}, "notes": ["The gradients are for atoms at rest. Vzz is the tensor's principal value of largest size. A coupling is the size of eQVzz/h, for the isotope's tabulated quadrupole moment Q (Stone, IAEA, INDC(NDS)-0833, 2021). A site's number counts its element's sites in the structure's order.", "Spin–orbit coupling is left out, which can move the gradients at and beside Hf and Te. In our tests it moved some heavy elements' by next to nothing, and Bi's in Bi₂Se₃ by over half."], "caution": "Some of these results are doubtful; see the notes after them.", "structure": {"cell": {"a": 7.713, "b": 8.084, "c": 9.525, "alpha": 90.73, "beta": 104.78, "gamma": 105.83}, "sites": [["Hf", "2i", 0.008, 0.2428, 0.0173], ["Hf", "2i", 0.3331, 0.8366, 0.8366], ["Hf", "2i", 0.3431, 0.1135, 0.3352], ["Hf", "2i", 0.3495, 0.5616, 0.3544], ["Te", "2i", 0.0501, 0.5055, 0.7975], ["Te", "2i", 0.0608, 0.0258, 0.7942], ["Te", "2i", 0.2555, 0.31, 0.541], ["Te", "2i", 0.2643, 0.8174, 0.5218], ["Te", "2i", 0.3883, 0.8367, 0.1487], ["Te", "2i", 0.406, 0.3628, 0.1271]], "relaxed_in": "r²SCAN+rVV10", "starting_structure": "a guess, made by putting other elements into another crystal's structure, and relaxing or resizing it with learned potentials"}, "values": {"sites": {"Hf1": {"Vzz_1e21_V_per_m2": -17.5, "asymmetry": 0.2, "Vzz_axis": "towards a neighbouring Hf", "isotope": "177Hf", "quadrupole_coupling_size_MHz": 1427, "highest_NQR_line_MHz": 305}, "Hf2": {"Vzz_1e21_V_per_m2": -23.0, "asymmetry": 0.37, "Vzz_axis": "towards a neighbouring Hf", "isotope": "177Hf", "quadrupole_coupling_size_MHz": 1872, "highest_NQR_line_MHz": 395}, "Hf3": {"Vzz_1e21_V_per_m2": -16.1, "asymmetry": 0.06, "Vzz_axis": "at 40° to its shortest bond (to Te)", "isotope": "177Hf", "quadrupole_coupling_size_MHz": 1312, "highest_NQR_line_MHz": 281}, "Hf4": {"Vzz_1e21_V_per_m2": -6.61, "asymmetry": 0.26, "Vzz_axis": "at 63° to its shortest bond (to Te)", "isotope": "177Hf", "quadrupole_coupling_size_MHz": 539, "highest_NQR_line_MHz": 115}, "Te1": {"Vzz_1e21_V_per_m2": 6.01, "asymmetry": 0.45}, "Te2": {"Vzz_1e21_V_per_m2": -3.93, "asymmetry": 0.72}, "Te3": {"Vzz_1e21_V_per_m2": 3.93, "asymmetry": 0.96}, "Te4": {"Vzz_1e21_V_per_m2": 6.06, "asymmetry": 0.22}, "Te5": {"Vzz_1e21_V_per_m2": -3.97, "asymmetry": 0.11}, "Te6": {"Vzz_1e21_V_per_m2": -5.48, "asymmetry": 0.32}}}, "ground_state": {"method": "r²SCAN+rVV10", "program": "dft", "energy_above_hull_meV_per_atom": 17, "magnetic_order": "none"}, "notes_on_the_results": {"notes": ["At Te1, Te2, Te3, Te4, Te5 and Te6, a coarser mesh of k-points may change the gradient by up to a quarter, or by 0.04 × 10²¹ V/m² where it is small.", "Where the asymmetry is near 1, Vzz's sign and axis say little.", "The remaining notes are on the crystal's structure and ground state.", "Another structure of this formula, one from the Materials Project in space group R-3, lies 6 meV per atom below the crystal."]}, "run_times": {"this_property": ["r²SCAN+rVV10 single point with electric field gradients, 2 runs (20 atoms): 2.0 min (192 k-points) and 3.3 min (378 k-points) on 16 vCPUs (Intel Xeon)."]}}